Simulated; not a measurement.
{"formula": "Ba2PdZrO6", "space_group": "Fm-3m", "property": "band gap under pressure", "method": {"name": "r²SCAN, from cells of slightly less and more volume with the shape and atoms relaxed, at 0 K", "program": "dft", "known_error": "In our tests of r²SCAN on nine mostly stiff crystals without moments, the gap's dE/d ln V was on average 1.0 eV from the measured one and its dE/dP 7 meV per GPa, though a soft crystal's error per GPa can be many times that."}, "notes": ["The remaining notes are on the crystal's structure and ground state.", "In our tests on compounds of Rh, Ir, Pd, Pt or Au with oxygen or a halogen, the gap in r²SCAN was typically 30 to 50% narrower than HSE06's, which may itself be too wide."], "structure": {"cell": {"a": 8.191}, "sites": [["Ba", "8c", 0.25, 0.25, 0.25], ["Pd", "4a", 0, 0, 0], ["Zr", "4b", 0.5, 0.5, 0.5], ["O", "24e", 0.2458, 0, 0]], "relaxed_in": "r²SCAN", "starting_structure": "a calculated one from the Alexandria database"}, "values": {"gap_slope_with_pressure_meV_per_GPa": 25.6, "gap_slope_with_log_volume_eV": -4.23, "least_direct_gap_slope_with_log_volume_eV": -4.23, "hydrostatic_bulk_modulus_GPa": 165}, "ground_state": {"method": "r²SCAN", "program": "dft", "energy_above_hull_meV_per_atom": 9, "band_gap_eV": 1.46, "magnetic_order": "none"}, "notes_on_the_results": {"notes": ["With 2% less and more volume (steps of 0.02 in ln V), and the shape and atoms relaxed, the pressure changes by +3.45 and −3.14 GPa, which is a bulk modulus of 165 GPa.", "The r²SCAN gap changes by +85 meV when squeezed and by −84 meV when stretched, so dE/d ln V is −4.23 eV and dE/dP is 25.6 meV per GPa.", "The gap stays direct, so the least direct gap has nearly the same slope."]}, "run_times": {"this_property": ["r²SCAN relaxation in a fixed cell, 3 runs (10 atoms, 7×7×7 k-mesh): from 10 s (2 steps) to 12 s (3 steps) on 4 vCPUs (AMD EPYC), summing to 33 s.", "r²SCAN single point with band energies, 3 runs (10 atoms, 4×4×4 k-mesh, bands at 23 k-points): 8 to 9 s each on 4 vCPUs (AMD EPYC), summing to 25 s.", "Together these used 3.9 vCPU-minutes."]}}